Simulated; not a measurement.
{"formula": "C13H9ClN2O4", "space_group": "P-1", "property": "spin–orbit splittings at the band edges", "method": {"name": "r²SCAN with spin–orbit coupling", "program": "dft", "known_error": "In our tests on 11 semiconductors with no atom heavier than tellurium, r²SCAN's split-off energies were typically 5% under the measured ones (in Carrier and Wei, arXiv:cond-mat/0403409), while its gaps are usually too narrow, and its spin splittings have had only one test against measurement (Sakano et al., arXiv:1205.3005)."}, "notes": ["The bands, and so the gap, were made self-consistent with spin–orbit coupling, with no atom moved.", "The crystal has an inversion, which with time reversal keeps every level twofold, so no band's spins are split.", "Coordinates of k are in the reciprocal axes of the conventional cell.", "The remaining notes are on the crystal's structure and ground state.", "In a crystal of molecules, the gap in r²SCAN+rVV10 was typically 35 to 45% narrower than by G₀W₀ in our tests."], "values": {"r²SCAN_gap_without_the_coupling_eV": 2.41, "r²SCAN_gap_with_the_coupling_eV": 2.41, "valence_top_at": "zone-boundary point k = (0.5, −0.5, 0)", "conduction_bottom_at": "zone-boundary point k = (0.5, 0, 0)", "valence_spin_splitting_meV": 0, "valence_spin_splitting_coefficient_α_eV_Å": 0, "conduction_spin_splitting_meV": 0, "conduction_spin_splitting_coefficient_α_eV_Å": 0}, "structure": {"cell": {"a": 7.336, "b": 9.003, "c": 9.406, "alpha": 98.13, "beta": 105.37, "gamma": 103.6}, "sites": [["C", "2i", 0.0266, 0.2055, 0.1714], ["C", "2i", 0.0467, 0.3382, 0.2769], ["C", "2i", 0.0451, 0.5469, 0.7593], ["C", "2i", 0.09, 0.8186, 0.9784], ["C", "2i", 0.1594, 0.5727, 0.9083], ["C", "2i", 0.1807, 0.7056, 0.0141], ["C", "2i", 0.238, 0.9903, 0.5651], ["C", "2i", 0.2626, 0.8727, 0.4655], ["C", "2i", 0.2921, 0.1266, 0.8359], ["C", "2i", 0.3148, 0.0041, 0.7188], ["C", "2i", 0.3505, 0.559, 0.1327], ["C", "2i", 0.3648, 0.7705, 0.521], ["C", "2i", 0.4389, 0.7881, 0.6757], ["H", "2i", 0.0287, 0.4444, 0.6764], ["H", "2i", 0.1023, 0.1212, 0.2072], ["H", "2i", 0.1061, 0.9206, 0.0616], ["H", "2i", 0.1618, 0.0735, 0.5272], ["H", "2i", 0.2001, 0.8593, 0.3448], ["H", "2i", 0.2599, 0.3731, 0.9364], ["H", "2i", 0.3879, 0.6784, 0.4464], ["H", "2i", 0.4731, 0.9136, 0.884], ["H", "2i", 0.4844, 0.2885, 0.2707], ["O", "2i", 0.1776, 0.2036, 0.7866], ["O", "2i", 0.2978, 0.6987, 0.1519], ["O", "2i", 0.3897, 0.1405, 0.9709], ["O", "2i", 0.4535, 0.5224, 0.2368], ["N", "2i", 0.2667, 0.4858, 0.9846], ["N", "2i", 0.4138, 0.9039, 0.7683], ["Cl", "2i", 0.1954, 0.3623, 0.4609]], "relaxed_in": "r²SCAN+rVV10", "starting_structure": "a measured one from the Crystallography Open Database"}, "ground_state": {"method": "r²SCAN+rVV10", "program": "dft", "energy_above_hull_meV_per_atom": 249, "magnetic_order": "none"}, "notes_on_the_results": {"notes": ["Without the coupling, neither edge is a threefold level that lies clear of the other bands, so no split-off energy is given.", "The remaining notes are on the crystal's structure and ground state.", "Its volume ends 7% smaller than in the measured structure from which it began. The calculation leaves out thermal and zero-point expansion."]}, "run_times": {"this_property": ["r²SCAN single point, 2 runs (58 atoms): 8 s (18 k-points) and 17 s (80 k-points) on 16 vCPUs (AMD EPYC).", "r²SCAN single point with band energies, 2 runs (58 atoms, 18 k-points): 15 s (bands at 46 k-points) and 24 s (bands at 78 k-points) on 16 vCPUs (AMD EPYC).", "r²SCAN+SOC single point with band energies (58 atoms, 18 k-points, with a search for the band edges over many further k-points): 27 s on 16 vCPUs (AMD EPYC).", "Together these used 24 vCPU-minutes."]}}